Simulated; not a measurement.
{"formula": "Ca2B5O9Cl·H2O", "space_group": "Cc", "property": "refractive index and optical absorption", "method": {"name": "r²SCAN by independent particles, moved to HSE06's gap, without excitons, local fields, phonons or spin–orbit coupling", "program": "dft", "known_error": "In our tests on 54 crystals with direct gaps over 1.2 eV, it missed the refractive index measured below the gap by 3% on average, while Abbe numbers were about a quarter too high, and absorption near the edge was often only half the measured."}, "notes": ["The onsets share the error of HSE06's gap. In our tests on 19 crystals other than halides to which it gave over 6 eV, HSE06 missed the measured gap, mostly an edge of absorption, by 0.65 eV on average, and was usually too narrow.", "The remaining notes are on the crystal's structure and ground state.", "The gap in r²SCAN is typically 20 to 30% too narrow, by our tests."], "values": {"refractive_index_at_long_wavelengths": 1.64, "electronic_permittivity": 2.69, "refractive_index_at_589_nm": 1.65, "refractive_index_at_589_nm_by_polarisation": {"along b": 1.64, "at 8° from c": 1.65, "nearly perpendicular to the bc plane": 1.67}, "birefringence_at_long_wavelengths": 0.029, "birefringence_at_589_nm": 0.029, "abbe_number": 74, "onset_of_direct_absorption_at_1_per_μm_eV": 7.92, "onset_above_band_gap_eV": 0.71, "onset_of_direct_absorption_at_10_per_μm_eV": 8.49, "direct_absorption_at_589_nm_per_μm": 0, "efficiency_of_an_ideal_solar_cell_0.5_μm_thick_by_direct_absorption_percent": 0.0}, "measured": ["Measured: refractive index 1.636 (hilgardite, at 589 nm, single listed value)."], "structure": {"cell": {"a": 6.302, "b": 11.331, "c": 11.432, "beta": 89.9}, "sites": [["Ca", "4a", 0, 0.0258, 0], ["Ca", "4a", 0.1592, 0.2507, 0.725], ["H", "4a", 0.1222, 0.482, 0.2654], ["H", "4a", 0.4043, 0.0367, 0.2378], ["B", "4a", 0.0422, 0.4655, 0.9948], ["B", "4a", 0.1693, 0.2648, 0.0604], ["B", "4a", 0.2016, 0.2571, 0.2853], ["B", "4a", 0.3059, 0.2011, 0.4871], ["B", "4a", 0.4814, 0.1871, 0.9495], ["O", "4a", 0.0561, 0.4519, 0.7268], ["O", "4a", 0.0881, 0.2212, 0.5163], ["O", "4a", 0.1064, 0.4239, 0.4656], ["O", "4a", 0.2032, 0.3872, 0.0162], ["O", "4a", 0.2608, 0.1786, 0.979], ["O", "4a", 0.2741, 0.253, 0.174], ["O", "4a", 0.336, 0.0708, 0.4962], ["O", "4a", 0.3589, 0.2387, 0.3669], ["O", "4a", 0.4424, 0.2627, 0.5709], ["O", "4a", 0.499, 0.2152, 0.8198], ["Cl", "4a", 0.0547, 0.0087, 0.7499]], "relaxed_in": "r²SCAN", "starting_structure": "a measured one from the Crystallography Open Database"}, "ground_state": {"method": "r²SCAN", "program": "dft", "energy_above_hull_meV_per_atom": 0, "magnetic_order": "none"}, "notes_on_the_results": {"notes": ["Every transition is moved up by 1.12 eV, which makes the least direct gap 7.30 eV, as in HSE06. The band gap in HSE06 is 7.21 eV, and without phonons nothing is absorbed between the two.", "The transition across r²SCAN's least direct gap, at Γ, is weak: its Kane energy 2|p|²/m is 0.02 eV, as a mean over polarisations. The first transition at that point whose mean Kane energy is 1 eV or more lies 0.87 eV higher.", "Direct absorption that is under 1 per μm, but can still matter in a thick piece, begins at the least direct gap of 7.30 eV.", "Some polarisation reaches 1 per μm at 7.68 eV, and at 7.96 eV all of them do, a spread of 0.28 eV. The first polarisation lies at 38° from c and the last along b, 90° apart.", "Up to 14 eV, the mean ε₂, smoothed by 0.1 eV, has a peak of 3.7 at 10.2 eV."]}, "run_times": {"this_property": ["HSE06 single point with band energies (40 atoms, 18 k-points, bands at 5 k-points): 38 s on 16 vCPUs (AMD EPYC).", "r²SCAN single point with independent-particle optics (40 atoms, 48 k-points, 228 bands, k·p interpolation between the k-points): 53 s on 16 vCPUs (AMD EPYC).", "r²SCAN single point with independent-particle optics (40 atoms, 48 k-points, 1 k-point for the optics, 91 empty bands): 26 s on 16 vCPUs (AMD EPYC).", "Together these used 31 vCPU-minutes."]}}